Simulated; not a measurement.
{"formula": "Sr2Mg12Ga7", "space_group": "P-3", "property": "orbital make-up of the electronic states", "method": {"name": "r²SCAN, with Löwdin's projections of the states", "program": "our DFT code", "known_error": "In our tests on 61 crystals, our DFT code and VASP agreed within 0.05 eV on a centre and 1 point on a share nine times in ten, but another choice of orbitals often changes a share by 10 to 60% of itself, and typically moves a centre by 0.1 eV, or by 0.3 for an early metal's d and 0.7 for a metal's p."}, "notes": ["Our DFT code projects the states on free atoms' orbitals, made orthogonal by Löwdin's method, and our own script averages over energy, so counts and shares are approximate.", "A shell's centre is the mean energy of the middle 80% of its filled states, over all its element's atoms, and its marks are the means around their 10% and 90% points. Its count includes its share of the bonds, so a formally empty shell has one too.", "Energies are from the Fermi level, and states are counted down to −17 eV. A shell may have gaps between its marks, so its centre is a mean and needn't be a level. Weight in a distant band can pull a mark far out, and the centre too.", "Densities of states are of both spins, and are converged to about 5%, except beside narrow peaks and in dips. Those at the Fermi level are averaged over about 0.1 eV, so beside a steep edge they take in its tail.", "The rest of the states lies in shells that aren't named, such as most elements' outer s, or in no orbital, as between the atoms. Most metals' empty p shells aren't projected on, so their neighbours' counts and shares take in part of that weight.", "The empty d shell of Sr is projected on for the shares, and not for the counts.", "The d shell of Sr is wide enough to take in part of the neighbours' states, so its weight at the Fermi level can be too high."], "values": {"filled_shells": {"Ga 4s": {"electrons_per_atom": 1.7, "centre_eV": -6.18, "lower_mark_eV": -7.6, "upper_mark_eV": -2.4}, "Ga 4p": {"electrons_per_atom": 3.6, "centre_eV": -1.87, "lower_mark_eV": -3.9, "upper_mark_eV": -0.3}}, "states_at_the_fermi_level_per_eV_per_atom": 0.49, "mean_states_per_eV_per_atom_in_ranges_from_the_fermi_level": {"−1.5 to 0 eV": 0.46, "−0.3 to 0 eV": 0.5, "0 to 0.3 eV": 0.39, "0 to 1.5 eV": 0.29}, "shares_at_the_fermi_level_percent": {"Ga 4p": 71, "Sr 4d": 10, "Ga 4s": 3, "the rest": 16}, "states_at_the_fermi_level_per_eV_per_atom_of_its_element": {"Sr 4d": 0.5, "Ga 4s": 0.039, "Ga 4p": 1.04}}, "structure": {"cell": {"a": 11.25, "c": 4.316}, "sites": [["Sr", "2d", "1/3", "2/3", 0.2443], ["Mg", "6g", 0.0483, 0.4308, 0.7488], ["Mg", "6g", 0.1125, 0.2622, 0.2499], ["Ga", "1a", 0, 0, 0], ["Ga", "6g", 0.125, 0.7104, 0.7469]], "relaxed_in": "r²SCAN", "starting_structure": "a calculated one from the Alexandria database"}, "ground_state": {"method": "r²SCAN", "program": "our DFT code", "energy_above_hull_meV_per_atom": 23, "magnetic_order": "none"}, "notes_on_the_results": {"notes": ["Within 1.5 eV of the Fermi level the density of states, per eV and atom and averaged over about 0.1 eV, is highest (0.51) at −0.25 eV. Within 1.5 eV of the Fermi level it is lowest (0.22) at +0.70 eV."]}, "run_times": {"this_property": ["Our DFT code, r²SCAN single point with density of states, 2 runs (21 atoms, 128 k-points, 735-point k-mesh for the density of states): 50 to 53 s each on 16 vCPUs (AMD EPYC).", "Of these, the runs added for the analysis of the shells (methods run: r²SCAN) used 14 vCPU-minutes.", "Of these, the runs added for the analysis of the Fermi level (methods run: r²SCAN) used 13 vCPU-minutes.", "A calculation may also rest on runs that weren't added for it."]}}